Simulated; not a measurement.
{"formula": "Ba2B10O17", "space_group": "P-1", "property": "orbital make-up of the electronic states", "method": {"name": "r²SCAN, with Löwdin's projections of the states", "program": "our DFT code", "known_error": "In our tests on 61 crystals, our DFT code and VASP agreed within 0.05 eV on a centre and 1 point on a share nine times in ten, but another choice of orbitals often changes a share by 10 to 60% of itself, and typically moves a centre by 0.1 eV, or by 0.3 for an early metal's d and 0.7 for a metal's p."}, "notes": ["Our DFT code projects the states on free atoms' orbitals, made orthogonal by Löwdin's method, and our own script averages over energy, so counts and shares are approximate.", "A shell's centre is the mean energy of the middle 80% of its filled states, over all its element's atoms, and its marks are the means around their 10% and 90% points. Its count includes its share of the bonds, so a formally empty shell has one too.", "What a shell has below the lowest energy that is counted, as in the 2s bands of N, O and F, is left out, so its count can be short.", "Energies are from the valence-band top, and states are counted down to −12 eV, or −17 for Ba 5p. A shell may have gaps between its marks, so its centre is a mean and needn't be a level. Weight in a distant band can pull a mark far out, and the centre too.", "The shares of the highest filled and the lowest empty state are means over any states that are degenerate with them. Those within 0.3 eV can differ, since a flatter band nearby can outweigh that state.", "The rest of the states lies in shells that aren't named, such as most elements' outer s, or in no orbital, as between the atoms. At the lowest empty state it is so large that the named shells are a poor description. Most metals' empty p shells aren't projected on, so their neighbours' counts and shares take in part of that weight.", "The empty d shell of Ba is projected on for the shares, and not for the counts.", "The d shell of Ba is wide enough to take in part of the neighbours' states, so its weight in the filled states can be too high.", "These states are calculated without spin–orbit coupling, which would split Ba 5p.", "The remaining notes are on the crystal's structure and ground state.", "The gap in r²SCAN is typically 20 to 30% too narrow, by our tests."], "structure": {"cell": {"a": 6.733, "b": 9.926, "c": 10.116, "alpha": 76.09, "beta": 82.74, "gamma": 72.87}, "sites": [["Ba", "2i", 0.2279, 0.4776, 0.2096], ["Ba", "2i", 0.2477, 0.022, 0.278], ["B", "2i", 0.0143, 0.7686, 0.4741], ["B", "2i", 0.1356, 0.2497, 0.9799], ["B", "2i", 0.2164, 0.707, 0.8839], ["B", "2i", 0.2365, 0.5045, 0.5308], ["B", "2i", 0.2469, 0.1071, 0.6979], ["B", "2i", 0.2728, 0.7992, 0.6299], ["B", "2i", 0.2698, 0.9905, 0.9532], ["B", "2i", 0.3008, 0.3894, 0.7828], ["B", "2i", 0.3577, 0.2436, 0.4765], ["B", "2i", 0.4961, 0.271, 0.9892], ["O", "2i", 0.0508, 0.1337, 0.6603], ["O", "2i", 0.0707, 0.6655, 0.9774], ["O", "2i", 0.1211, 0.6242, 0.4482], ["O", "2i", 0.1343, 0.0976, 0.0087], ["O", "2i", 0.1603, 0.3118, 0.8327], ["O", "2i", 0.1565, 0.7768, 0.7538], ["O", "2i", 0.1675, 0.8293, 0.5153], ["O", "2i", 0.1667, 0.2312, 0.4301], ["O", "2i", 0.2491, 0.498, 0.6674], ["O", "2i", 0.2948, 0.2629, 0.0552], ["O", "2i", 0.3216, 0.0087, 0.8155], ["O", "2i", 0.3462, 0.3952, 0.4693], ["O", "2i", 0.3643, 0.866, 0.0396], ["O", "2i", 0.3975, 0.1577, 0.6145], ["O", "2i", 0.4157, 0.6703, 0.9194], ["O", "2i", 0.4689, 0.374, 0.8519], ["O", "2i", 0.4742, 0.8022, 0.6257]], "relaxed_in": "r²SCAN", "starting_structure": "a calculated one from the Alexandria database"}, "values": {"filled_shells": {"Ba 5p": {"electrons_per_atom": 5.9, "centre_eV": -10.17, "lower_mark_eV": -10.3, "upper_mark_eV": -8.8}, "B 2p": {"electrons_per_atom": 1.1, "centre_eV": -5.35, "lower_mark_eV": -8.0, "upper_mark_eV": -2.4}, "O 2p": {"electrons_per_atom": 5.0, "centre_eV": -3.17, "lower_mark_eV": -7.7, "upper_mark_eV": -0.7}}, "shares_within_0.3_eV_of_the_valence_band_top_percent": {"O 2p": 96, "Ba 5d": 1, "B 2p": 1, "the rest": 2}, "shares_within_0.3_eV_of_the_conduction_band_bottom_percent": {"B 2p": 57, "Ba 5d": 15, "O 2p": 13, "the rest": 15}, "shares_of_the_highest_filled_state_percent": {"O 2p": 97, "Ba 5d": 1, "B 2p": 1, "the rest": 2}, "shares_of_the_lowest_empty_state_percent": {"Ba 5d": 8, "B 2p": 4, "O 2p": 1, "the rest": 87}}, "ground_state": {"method": "r²SCAN", "program": "our DFT code", "energy_above_hull_meV_per_atom": 0, "magnetic_order": "none"}, "notes_on_the_results": {"notes": ["The highest energy at which Ba 5p holds most of the states is −10.04 eV, and the next band begins 0.65 eV above that."]}, "run_times": {"this_property": ["Our DFT code, r²SCAN single point with density of states, 2 runs (58 atoms, 36 k-points, 324-point k-mesh for the density of states): 4.6 to 4.7 min each on 16 vCPUs (AMD EPYC).", "Of these, the runs added for the analysis of the shells (methods run: r²SCAN) used 73 vCPU-minutes.", "Of these, the runs added for the analysis of the band edges (methods run: r²SCAN) used 74 vCPU-minutes.", "A calculation may also rest on runs that weren't added for it."]}}